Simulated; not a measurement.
{"formula": "KAgNpTe3", "space_group": "Cmcm", "property": "effective masses", "method": {"name": "r²SCAN+rVV10 without spin–orbit coupling or phonons, as the bare bands' conductivity masses, averaged over each edge's carriers at 300 K", "program": "The DFT code and BoltzTraP2 26.3.1", "known_error": "We have no test on magnets or on bands as narrow as its electrons', whose masses depend strongly on the functional, and whose real carriers often hop as small polarons."}, "notes": ["A carrier's mass is the harmonic mean over directions.", "The distance to the next band is the least at one k-point, among the states within 0.1 eV of the edge.", "The masses are averaged over magnetic domains.", "The moments are held in their order, which a real crystal may have lost at 300 K. Another order, even of nearly the same energy, can halve or double a heavy mass.", "In reality an actinide's 5f bands are much changed by spin–orbit coupling and by correlation, which are left out, so the figures for any edge that is made of them are only a rough guide.", "The remaining notes are on the crystal's structure and ground state.", "A partly filled 5f shell has several states in r²SCAN, and a calculation can end in one that is up to 0.1 eV per atom above the lowest, with another gap and another ranking of the magnetic orders.", "The ground state's moments on neptunium are the spins alone, without the orbital moments that spin–orbit coupling brings. The real moments on neptunium, and their order, may be quite different, or they may vanish.", "With moments on an open 5f shell, the gap in r²SCAN+rVV10 was typically one to two thirds of HSE06's in our tests, both without spin–orbit coupling, which may narrow them.", "r²SCAN+rVV10 can choose the wrong magnetic order, or give one to a crystal that really has none."], "caution": "Some of these results are doubtful; see the notes after them.", "values": {"electron_mass_mₑ": 4.9, "electron_masses_by_direction_mₑ": {"along a": 2.5, "along b": 8.8, "along c": 10}, "electron_density_of_states_mass_mₑ": 10, "effective_density_of_conduction_states_at_300_K_per_cm3": 8.1e+20, "distance_to_the_next_conduction_band_of_its_spin_eV": 0.0, "hole_mass_mₑ": 1.7, "hole_masses_by_direction_mₑ": {"along a": 0.78, "along c": 2.2, "along b": 27}, "hole_density_of_states_mass_mₑ": 4.4, "effective_density_of_valence_states_at_300_K_per_cm3": 2.3e+20, "distance_to_the_next_valence_band_of_its_spin_eV": 0.0}, "structure": {"cell": {"a": 4.441, "b": 15.254, "c": 11.47}, "sites": [["K", "4c", 0, 0.2459, 0.25], ["Ag", "4c", 0, 0.537, 0.25], ["Np", "4a", 0, 0, 0], ["Te", "4c", 0, 0.9257, 0.25], ["Te", "8f", 0, 0.3647, 0.5479]], "relaxed_in": "r²SCAN+rVV10", "starting_structure": "a calculated one, made by putting other elements into a structure from the Materials Project or the Crystallography Open Database and relaxing it with the learned potential PET-OMat"}, "ground_state": {"method": "r²SCAN+rVV10", "program": "dft", "energy_above_hull_meV_per_atom": 9, "magnetic_order": "antiferromagnetic"}, "notes_on_the_results": {"notes": ["The gap of these bands, 0.74 eV, is well under HSE06's, 1.26, so their edges may be other states than the real ones, or have other shapes.", "The magnetic cell is twice as large as the crystal's primitive cell. That folds the bands, so the next band can be the same one, brought from another wavevector.", "The remaining notes are on the crystal's structure and ground state.", "The ground state's band edges weren't searched for again with spin–orbit coupling, so its gap with that may be too wide."]}, "run_times": {"this_property": ["r²SCAN+rVV10 single point with band energies, 9 runs (24 atoms, 60 k-points, spin-polarised): from 3.3 min to 16 min (both of those: bands at 160 k-points) on 16 vCPUs, summing to 72 min.", "BoltzTraP2, band interpolation and Boltzmann transport (24 atoms, 28 bands, 621 irreducible k-points): 18 s on 4 vCPUs (AMD EPYC).", "Together these used 19 vCPU-hours."]}}